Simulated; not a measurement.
{"formula": "ScFe4P12", "space_group": "Im-3", "property": "Bader charges", "method": {"name": "r²SCAN, with Bader's analysis of the density", "program": "our DFT code", "known_error": "In our tests on over 100 crystals, our DFT code's and VASP's mean charges of an element differed by 0.01 e in the median, and by about 0.3 e at most, in perchlorates, where our DFT code's match a calculation with all the electrons."}, "notes": ["A Bader charge is not an oxidation state: in a salt it's usually smaller, and in an alloy it also counts how the atoms share the space.", "Our own script averages the atoms' charges, and gives any maximum of the density on a bond between two like atoms of a non-metal or metalloid to those atoms.", "Electrons between the atoms, as in an electride, count as an atom's unless the density has a maximum there.", "The remaining notes are on the crystal's structure and ground state.", "r²SCAN puts the magnetic metals Cr, Fe and Co too low in energy beside many of their compounds, so one that has been made can seem unstable, most of all where that element is among its competing phases."], "values": {"mean_charges_e": {"Sc": 1.72, "Fe": 0.26, "P": -0.23}, "mean_basin_volumes_Å3": {"Sc": 11.0, "Fe": 10.0, "P": 14.9}}, "structure": {"cell": {"a": 7.722}, "sites": [["Sc", "2a", 0, 0, 0], ["Fe", "8c", 0.25, 0.25, 0.25], ["P", "24g", 0, 0.1486, 0.3506]], "relaxed_in": "r²SCAN", "starting_structure": "a calculated one from the Alexandria database"}, "ground_state": {"method": "r²SCAN", "program": "our DFT code", "energy_above_hull_meV_per_atom": 71, "magnetic_order": "none"}, "run_times": {"this_property": ["Our DFT code, r²SCAN single point with Bader charges (17 atoms, 8×8×8 k-mesh): 37 s on 4 vCPUs (AMD EPYC)."]}}